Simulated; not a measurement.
{"formula": "K2Hg(CN)4", "space_group": "Fd-3m", "property": "the elastic constants, and the bulk, shear and Young's moduli, in a hybrid", "method": {"name": "small strains in a hybrid, starting from the crystal as relaxed in r²SCANh", "program": "dft", "run_in": "r²SCANh", "as_run": ["The DFT code strained the relaxed crystal in r²SCANh. Its stresses are corrected for a coarse k-mesh by runs of r²SCAN."], "in_general": "The crystal is strained slightly along each independent direction, in the hybrid that relaxed it and its own magnetic order. Each cell's atoms are relaxed on a coarse k-mesh, and r²SCAN's change of stress on a fine one corrects for that, except in a magnetic or correlated insulator, or where a strain nearly closes r²SCAN's gap. The moduli are Hill's means at 0 K. The DFT code relaxes the crystal and each strained cell's atoms, and gives the stresses. Our own scripts combine them and fit the constants."}, "notes": ["The DFT code strained the relaxed crystal in r²SCANh. Its stresses are corrected for a coarse k-mesh by runs of r²SCAN."], "structure": {"origin_choice": 2, "cell": {"a": 12.817}, "sites": [["K", "16c", 0, 0, 0], ["Hg", "8b", 0.375, 0.375, 0.375], ["C", "32e", 0.2764, 0.2764, 0.2764], ["N", "32e", 0.2243, 0.2243, 0.2243]], "relaxed_in": "r²SCANh", "starting_structure": "a calculated one from the Materials Project"}, "values": {"bulk_modulus_in_GPa": 17, "shear_modulus_in_GPa": 3, "Young's_modulus_in_GPa": 8}, "notes_on_the_results": {"notes": ["Elastic constants in GPa (atoms relaxed under strains of about 1%): C₁₁ = 22.6, C₁₂ = 14.5, C₄₄ = 2.3.", "A polycrystal, by Hill's mean: bulk modulus 17.2 GPa, shear modulus 2.9 GPa, Young's modulus 8.1 GPa, Poisson's ratio 0.42.", "Held at the hybrid's lattice and not its own, and with its atoms relaxed, r²SCAN gives a bulk modulus of 17.3 GPa and a shear modulus of 2.6 GPa."]}, "run_times": {"this_calculation": ["r²SCAN relaxation in a fixed cell for the elastic constants, 3 runs (22 atoms, 4×4×4 k-mesh): from 9 s (4 steps) to 35 s (5 steps) on 16 vCPUs, summing to 59 s.", "r²SCANh relaxation in a fixed cell for the elastic constants, 2 runs (22 atoms, 2×2×2 k-mesh, 3 steps): 11 s each on 16 vCPUs (AMD EPYC).", "r²SCAN single point for the elastic constants, 4 runs (22 atoms): from 8 s (2×2×2 k-mesh) to 14 s (4×4×4 k-mesh) on 4 vCPUs (AMD EPYC), summing to 44 s.", "Together these used 25 vCPU-minutes."]}}